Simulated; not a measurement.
{"material": "amorphous B₄₆Ca₂₃Al₁₉Si₁₂ oxide", "family": "silicate glasses and oxynitrides", "design": {"base": "B", "second": "Ca", "second_percent": 23, "third": "Si", "third_percent": 12, "fourth": "Al", "fourth_percent": 19, "nitrogen": 0}, "nominal_atomic_percent": {"Al": 7.77, "B": 18.81, "Ca": 9.41, "O": 59.1, "Si": 4.91}, "method": "One cell of this glass, which learned potentials quenched from the melt and DFT then relaxed. One cell's values scatter about the glass's. Springs kept the hot anions from pairing. So fast a quench leaves more disorder than a real glass has, and the composition may really crystallise or unmix. VASP then calculated the cells in r²SCAN+rVV10 at one k-point, without spin. A cell counts as relaxed if no force is over 0.15 eV/Å. A learned potential proposes how the ions follow a strain or a field, and directions in which it slides are pinned. That can leave one cell's modulus a fifth too high. The moduli are Voigt's averages, an upper bound. Neighbours are counted within 1.32 times the cation's usual distance to its three nearest anions, and their means are over the cations. The mean bond length averages each kind of bond's median. The formation energy is from the elements' crystals and molecules, whose runs had their own cutoff and k-meshes, with no correction. The electrons' responses are plain r²SCAN's. The spectrum is of independent electrons on a finer mesh, with the empty bands raised by HSE06's shift. Tauc's line is fitted where α is 30,000 to 200,000 per cm, and no gap is given where it ends well below the cells' lowest transitions. The index is at 633 nm, from ε∞ in a finite field, with that spectrum's dispersion.", "check_against_measurements": {"summary": "Against measurements on dense films and bulk glasses of oxides and oxynitrides, this method's mean error, and its root-mean-square error in a change, were: density 1% low and 5% (45 cases); Young's modulus 18% low and 21% (29 cases); index 1% high and 3% (34 cases); dielectric constant κ 3% low and 37% (76 cases); Tauc gap 13% low and 23% (31 cases, and 1 with no value). Over amorphous materials of all sorts, they were 1% high and 2% for 50 bond lengths, and 1% high and 13% for 53 coordination numbers. No formation energy or thermal conductivity was compared.", "properties": {"density": {"bar": "met", "least_change_taken_as_resolved": "12%"}, "Young's modulus": {"bar": "missed, with an error in a change of 21% (23% among films), against a bar of 11% and 64% for predicting no change", "least_change_taken_as_resolved": "26%"}, "refractive index": {"bar": "missed, with an error in a change of 4.1% among films, against a bar of 3.5% and 19% for predicting no change", "least_change_taken_as_resolved": "7%"}, "dielectric constant κ": {"bar": "missed, with an error in a change of 37% (45% among films), against a bar of 15% and 90% for predicting no change", "least_change_taken_as_resolved": "57%"}, "Tauc gap": {"bar": "missed, with an error in a change of 23%, against a bar of 9% and 39% for predicting no change", "least_change_taken_as_resolved": "26%"}, "mean bond length": {"bar": "missed, with an error in a change of 2.7% among films, against a bar of 2% and 22% for predicting no change", "least_change_taken_as_resolved": "4%"}, "mean coordination number": {"bar": "missed, with an error in a change of 13% (15% among films), against a bar of 10% and 69% for predicting no change", "least_change_taken_as_resolved": "17%"}}}, "atoms_in_the_cell": {"Al": 8, "B": 18, "Ca": 9, "O": 58, "Si": 5}, "density_g_per_cm3": 2.453, "youngs_modulus_gpa": 59.074, "mean_coordination": 4.075, "mean_bond_length_angstrom": 1.839, "formation_energy_ev_per_atom": -2.955, "static_dielectric_constant": 6.861, "refractive_index": 1.572, "tauc_gap_ev": 6.86, "bulk_modulus_gpa": 40.566, "shear_modulus_gpa": 23.493, "electronic_dielectric_constant": 2.438, "hse06_gap_between_levels_at_gamma_ev": 6.017, "failures": [], "structure_from_the_learned_potential": {"cubic_cell_side_angstrom": 10.733, "positions_angstrom": {"Al": [[10.508, 10.09, 0.294], [4.786, 10.357, 3.349], [5.176, 5.619, 0.233], [5.958, 8.476, 1.222], [10.145, 5.112, 6.369], [0.006, 4.514, 0.289], [3.728, 3.503, 4.067], [1.651, 5.019, 8.315]], "B": [[8.676, 6.658, 7.98], [8.83, 5.397, 4.004], [7.98, 10.102, 0.061], [10.424, 8.862, 3.286], [1.674, 10.131, 7.149], [2.494, 5.471, 1.296], [4.629, 6.884, 6.8], [0.573, 0.082, 4.747], [2.531, 7.737, 7.828], [10.35, 1.9, 1.482], [5.691, 8.453, 5.143], [9.2, 0.757, 6.009], [2.4, 1.246, 3.574], [4.873, 2.382, 6.403], [8.443, 4.153, 8.266], [2.037, 5.529, 5.46], [1.658, 0.296, 9.266], [6.765, 0.847, 6.53]], "Ca": [[8.304, 6.733, 10.68], [2.798, 2.664, 0.36], [3.27, 8.984, 0.208], [2.524, 8.647, 4.439], [0.69, 3.535, 3.588], [6.44, 1.762, 9.605], [8.692, 9.865, 8.29], [10.038, 2.171, 8.942], [8.39, 0.91, 3.202]], "O": [[6.694, 9.825, 0.382], [2.508, 4.75, 4.418], [0.317, 0.04, 9.522], [8.331, 0.514, 10.158], [2.167, 6.83, 5.526], [2.285, 6.849, 1.414], [5.163, 7.374, 0.135], [1.302, 10.124, 5.844], [3.689, 4.97, 0.954], [0.405, 4.37, 9.311], [5.357, 4.784, 9.466], [9.043, 4.533, 0.755], [9.005, 9.148, 0.216], [0.111, 7.655, 2.75], [1.018, 8.886, 0.653], [1.912, 0.512, 7.895], [7.241, 7.703, 2.125], [5.211, 2.964, 7.633], [3.13, 0.133, 3.467], [1.803, 8.911, 7.8], [8.161, 5.483, 8.578], [6.83, 0.33, 7.744], [4.545, 5.542, 7.054], [5.605, 1.333, 5.949], [2.596, 0.392, 10.215], [9.688, 0.777, 7.224], [7.253, 2.668, 1.71], [5.951, 0.863, 2.961], [0.221, 2.571, 0.435], [9.827, 2.549, 2.543], [4.694, 9.308, 4.825], [3.847, 7.85, 7.375], [3.885, 2.89, 5.665], [2.087, 6.69, 8.54], [9.296, 3.856, 7.212], [4.616, 9.168, 2.08], [6.912, 8.748, 4.567], [8.018, 3.163, 9.045], [9.918, 4.873, 4.648], [1.243, 1.279, 4.29], [9.585, 6.62, 6.978], [4.912, 2.061, 0.739], [2.724, 2.449, 2.978], [0.631, 9.72, 3.711], [7.855, 0.919, 5.634], [1.211, 4.873, 6.509], [5.17, 3.438, 3.124], [6.649, 5.207, 1.053], [3.01, 3.975, 8.653], [8.273, 7.764, 8.613], [8.049, 4.643, 3.214], [1.432, 4.606, 1.453], [9.082, 9.141, 3.369], [5.57, 7.309, 5.882], [9.94, 0.447, 4.9], [10.592, 6.439, 0.355], [10.264, 0.522, 1.545], [8.552, 6.713, 4.24]], "Si": [[7.769, 4.23, 1.668], [5.687, 2.275, 2.124], [4.516, 4.36, 8.197], [0.734, 7.409, 1.25], [7.91, 7.995, 3.545]]}}, "structure_relaxed_by_dft": {"cubic_cell_side_angstrom": 10.758, "positions_angstrom": {"Al": [[10.538, 10.121, 0.302], [4.802, 10.376, 3.35], [5.189, 5.624, 0.23], [5.964, 8.487, 1.219], [10.175, 5.116, 6.381], [0.003, 4.532, 0.291], [3.736, 3.512, 4.071], [1.651, 5.032, 8.336]], "B": [[8.701, 6.676, 7.998], [8.852, 5.414, 4.01], [7.988, 10.137, 0.061], [10.449, 8.891, 3.293], [1.676, 10.159, 7.172], [2.5, 5.484, 1.299], [4.638, 6.891, 6.815], [0.579, 0.086, 4.761], [2.543, 7.752, 7.854], [10.367, 1.91, 1.492], [5.704, 8.46, 5.147], [9.224, 0.752, 6.032], [2.409, 1.253, 3.58], [4.877, 2.38, 6.406], [8.463, 4.165, 8.292], [2.054, 5.546, 5.476], [1.672, 0.306, 9.299], [6.78, 0.844, 6.545]], "Ca": [[8.333, 6.755, 10.698], [2.812, 2.667, 0.38], [3.284, 9.013, 0.206], [2.525, 8.688, 4.478], [0.694, 3.54, 3.596], [6.44, 1.778, 9.61], [8.702, 9.893, 8.333], [10.049, 2.173, 8.977], [8.417, 0.917, 3.218]], "O": [[6.706, 9.826, 0.373], [2.511, 4.75, 4.435], [0.327, 0.061, 9.564], [8.325, 0.535, 10.187], [2.211, 6.846, 5.531], [2.285, 6.866, 1.417], [5.168, 7.38, 0.138], [1.313, 10.166, 5.861], [3.698, 4.983, 0.958], [0.404, 4.387, 9.338], [5.36, 4.787, 9.488], [9.072, 4.557, 0.776], [9.029, 9.19, 0.203], [0.105, 7.683, 2.745], [1.02, 8.914, 0.653], [1.921, 0.512, 7.927], [7.257, 7.729, 2.125], [5.214, 2.973, 7.636], [3.15, 0.143, 3.481], [1.816, 8.93, 7.809], [8.192, 5.499, 8.61], [6.846, 0.329, 7.764], [4.55, 5.547, 7.069], [5.624, 1.335, 5.96], [2.615, 0.398, 10.249], [9.71, 0.772, 7.253], [7.275, 2.678, 1.724], [5.974, 0.853, 2.958], [0.209, 2.587, 0.442], [9.848, 2.555, 2.564], [4.709, 9.318, 4.818], [3.863, 7.86, 7.4], [3.882, 2.873, 5.662], [2.093, 6.701, 8.563], [9.322, 3.867, 7.236], [4.627, 9.193, 2.076], [6.93, 8.757, 4.575], [8.033, 3.173, 9.073], [9.943, 4.884, 4.658], [1.246, 1.284, 4.294], [9.601, 6.623, 6.982], [4.93, 2.069, 0.741], [2.727, 2.461, 2.976], [0.636, 9.745, 3.722], [7.88, 0.915, 5.652], [1.215, 4.902, 6.528], [5.185, 3.43, 3.136], [6.658, 5.208, 1.053], [3.011, 3.986, 8.666], [8.303, 7.786, 8.633], [8.066, 4.66, 3.222], [1.433, 4.618, 1.452], [9.104, 9.168, 3.372], [5.578, 7.316, 5.89], [9.969, 0.45, 4.92], [10.623, 6.459, 0.352], [10.278, 0.529, 1.548], [8.58, 6.734, 4.235]], "Si": [[7.788, 4.243, 1.677], [5.709, 2.272, 2.13], [4.521, 4.366, 8.212], [0.736, 7.434, 1.25], [7.932, 8.018, 3.547]]}}, "run_times": ["melt and quench on the learned potential PET-MAD-S 1.6 (with VASP's single points, to correct its pressure), 6 runs (98 to 103 atoms): 3,271 to 8,444 s each on 4 vCPUs (AMD EPYC, Intel Xeon).", "r²SCAN+rVV10 relaxation in VASP, 6 runs (98 to 103 atoms): 330 to 1,110 s each on 16 vCPUs (AMD EPYC, Intel Xeon).", "r²SCAN response to a field in VASP, 4 runs (98 to 103 atoms): 782 to 1,691 s each on 16 vCPUs (AMD EPYC, Intel Xeon).", "r²SCAN+rVV10 force constants in VASP, 4 runs (98 to 103 atoms): 501 to 675 s each on 16 vCPUs (AMD EPYC, Intel Xeon).", "r²SCAN+rVV10 elastic constants in VASP, 6 runs (98 to 103 atoms): 415 to 1,073 s each on 16 vCPUs (AMD EPYC).", "HSE06 levels in VASP, 4 runs (98 to 103 atoms): 112 to 187 s each on 16 vCPUs (AMD EPYC, Intel Xeon).", "r²SCAN optical spectrum in VASP, 4 runs (98 to 103 atoms): 242 to 564 s each on 16 vCPUs (AMD EPYC)."]}